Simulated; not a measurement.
{"formula": "Pd2Zn3In", "space_group": "P6/mmm", "property": "relaxed structure and formation energy", "method": {"name": "r²SCAN", "program": "dft", "known_error": "On alloys and other crystals with few anions or none in our tests, it missed measured formation enthalpies by 0.05 eV per atom and volumes by 1.5% on average. Its competing phases and elements may have used any of our builds. Put on one zero, their energies agreed within 0.13 meV per atom in nine of ten, but about one magnetic run in fifty ended in another state."}, "notes": ["A learned potential took the relaxation's first steps, and DFT finished it. No distortion of lower symmetry was looked for, except any that an order of spins or orbitals brings, so the crystal may be unstable against one.", "The hull is built from a list of measured and predicted phases of these elements, in the same method. Most of those were relaxed by a learned potential and then loosely by DFT, which in a few left the potential's cell as it was.", "In our tests the cohesive energies of 22 transition metals missed by 0.4 eV per atom on average, and a compound carries its elements' errors in proportion.", "The states at the Fermi level are averaged over about 0.1 eV.", "The formation energy is relative to fcc Pd (ferromagnetic in r²SCAN, unlike the real metal; the moments lower that metal by about 10 meV per Pd atom), hcp Zn and tetragonal In.", "Our list of phases has no other structure of this formula, so none was compared."], "values": {"formation_energy_eV_per_atom": -0.363, "energy_above_hull_meV_per_atom": 100, "cohesive_energy_eV_per_atom": 2.87, "band_gap_eV": 0.0, "states_at_fermi_level_per_eV_per_atom": 0.36, "unenhanced_sommerfeld_coefficient_mJ_per_K2_per_mol_of_atoms": 0.85, "density_g_per_cm3": 8.98, "volume_Å3_per_atom": 16.14, "magnetic_order": "none", "dimensions_of_bonding": 3, "is_polar": false, "nearest_neighbours_Å": {"Zn–Zn": 2.54, "Pd–Zn": 2.62, "Pd–In": 2.93}, "neighbours": {"Pd": "6 Zn at 2.62 Å, 3 Pd at 2.93 Å and 3 In at 2.93 Å", "Zn": "4 Zn at 2.54 Å, 4 Pd at 2.62 Å and 4 In at 3.34 Å", "In": "6 Pd at 2.93 Å and 12 Zn at 3.34 Å"}, "lowest_mixture_of_other_formulas": [{"formula": "PdZn3", "space_group": "I4/mmm", "share_of_atoms": 0.556, "formation_energy_eV_per_atom": -0.376, "structure_is_from": "the Materials Project"}, {"formula": "Pd2In3", "space_group": "P-3m1", "share_of_atoms": 0.278, "formation_energy_eV_per_atom": -0.556, "structure_is_from": "the Materials Project"}, {"formula": "PdZn", "space_group": "P4/mmm", "share_of_atoms": 0.167, "formation_energy_eV_per_atom": -0.596, "structure_is_from": "the Materials Project"}], "energy_above_that_mixture_meV_per_atom": 100}, "structure": {"cell": {"a": 5.077, "c": 4.338}, "sites": [["Pd", "2c", "1/3", "2/3", 0], ["Zn", "3g", 0.5, 0, 0.5], ["In", "1a", 0, 0, 0]], "relaxed_in": "r²SCAN", "before_relaxation": {"source": "a calculated one from the Alexandria database", "space_group": "P6/mmm", "cell": {"a": 5.149, "c": 4.378}, "sites": [["Pd", "2c", "1/3", "2/3", 0], ["Zn", "3g", 0.5, 0, 0.5], ["In", "1a", 0, 0, 0]]}}, "notes_on_the_results": {"notes": ["No lower state came from starting with parallel spins."]}, "run_times": {"relaxation_and_ground_state": ["The learned potential PET-MAD, first guess at the structure, which DFT may not use (6 atoms): 11 s on 4 vCPUs (AMD EPYC).", "r²SCAN single point, 5 runs (6 atoms): from 5 s (392 k-points, light settings) to 9 s (1,200 k-points) on 4 vCPUs (AMD EPYC), summing to 36 s.", "r²SCAN relaxation (6 atoms, 576 k-points, 5 steps): 10 s on 4 vCPUs (AMD EPYC).", "r²SCAN relaxation (6 atoms, 1,200 k-points, 4 steps): 7 s on 16 vCPUs (AMD EPYC).", "r²SCAN single point with band energies (6 atoms, 576 k-points, bands at 192 k-points): 10 s on 4 vCPUs (AMD EPYC).", "Together these used 6.3 vCPU-minutes."]}}